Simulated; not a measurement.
{"film": "amorphous InGaZnO₄", "defect": "one added H", "method": "Plane-wave PAW DFT in our DFT code, at the one k-point (¼, ¼, ¼) and at the film's own fixed lattice. r²SCAN found the structures, with the middle of a smooth cutoff at 330 eV in the searches and then at 540 eV. HSE06, DD-PBE0 and HISS are single points at those structures, at 510 eV. DD-PBE0 has 1/ε∞ = 0.276 of exact exchange, by the film's calculated ε∞, and HISS is a double range-separated hybrid. An even number of electrons was relaxed without spin, and then tested for a lower magnetic state in r²SCAN, but in the hybrids only at saddles with a narrow gap. \"HSE06, relaxed\" is no single point, but has each structure converged again in HSE06. At each charge DFT relaxed starting structures about the site, and for a full shell that stayed there a learned potential proposed more. The lowest form at the site was taken, which needn't be the lowest in the cell. Where hops were searched, it then settled, step by step, into any lower minimum that it reaches with its electrons kept, either over less than 0.2 eV or, if that minimum is no hop away, by a way no higher than its lowest hop. Values are for the settled form unless they say otherwise. H was searched throughout one sphere, of radius 3.5 Å about an O, so its forms lie at different places. At +1 it's a hydroxyl. At −1 it was searched as H⁻ on metal, and separately as a hydroxyl beside two electrons that metals trap within 4.2 Å of the H, and a level takes the lower of those in each method unless it says otherwise. That second search mostly began by drawing two metals together as the O between them made way. It had no learned potential, hops or settling, so how fast its form arises is unknown, and charge 0 wasn't started from it. A formation energy has the Fermi level at the conduction edge, counts O from ½O₂ and H from ½H₂ at rest, and has Kumagai and Oba's correction for a charge's images. A level (q/q′) is the Fermi level at which those charges tie. Levels are counted from the same method's conduction edge in the perfect cell, with its atoms at rest, so a negative one is in the gap and a positive one in the band. A hop moves an O or H by over 1.5 Å to another site, or changes what an H is bonded to. It keeps any trapped electrons at every minimum and saddle on its way, and in r²SCAN has a barrier back of at least 0.15 eV. Its barrier is r²SCAN's highest saddle over the start, with no zero-point energy or correction for images. Where it has several, those within 0.1 eV of that one were tested too, and some lower ones, as where its prefactor is large. Its rate adds the waiting time over any of them that lengthens the wait by a quarter or more in some method. An untested one may still be the slowest. A rate is along that one way, and counts no time in any minimum but the start. A hop's end may fall further. A single hop may be undone, so these aren't the activation energies of diffusion. Rates are from harmonic transition-state theory with quantum modes and no thermal expansion, times Skodje and Truhlar's tunnelling factor for a parabolic barrier. A prefactor is one saddle's rate divided by exp(−barrier/kT), so it includes the zero-point energy, which the barrier leaves out. Every method's rate has r²SCAN's prefactor, in which any other mode within 15 cm⁻¹ of zero counts as 15. A site that has no such form, as one that traps nothing, has no value. A hop is a site's lowest of its sort in r²SCAN, even where the defect would sooner ionise. A site has no value where none of that sort was converged, and may have none where its search suggests a lower one, so those that have one needn't be typical. Nor has it one in a method in which the hop is shallow, with a filled level at its start or a counted saddle over the conduction edge or within 0.3 eV of it. Two sites of a cell that give the same values, as where they lead to one form, count once. Each quantity is over the sites that have it in all the methods shown, and a method that lacks over a fifth of its sites isn't shown. Sites are grouped by the metals about the vacant site, the hydroxyl's O or the hydride, and for a level about the O that was taken out.", "film's_making": "The film is modelled by 8 cubic, periodic and stoichiometric cells of 168 atoms, with no surface and no hydrogen of their own. A learned potential cooled each from a melt, at 10 K/ps from 1,900 to 700 K, at no pressure. r²SCAN relaxed the cells to zero pressure, though a cube keeps a shear stress of about 1 GPa, and aged them: it put a vacancy (neutral, and +2) or a proton at each O, or a hydride beside each metal atom, relaxed, undid that and relaxed again, and kept any form that was over 0.04 eV lower with no O–O or metal–metal bond. A wider search can still find lower ones. A sputtered or ALD film isn't made so, and its structure may differ.", "known_errors": {"levels": "At 34 sites r²SCAN's search was repeated with twice the effort and another seed. Of their 60 forms, 49 kept their energy within 0.05 eV. Seven came out lower, by up to 0.4 eV (about 30% of r²SCAN's gap), and four higher, by up to 0.75. Forms in five compositions were relaxed again in cells eight times as large, in r²SCAN at the lower cutoff and with no new search. Some bare vacancies then gave their electrons to the band, and fell by 0.4 to 1.5 eV (30% of r²SCAN's gap or more), so the small cell can hold forms that a film wouldn't. They were all three neutral ones whose filled level lay within 0.3 eV of the conduction edge, three of 13 from there to 0.7, and seven of nine at +1 within 0.6, but none of 13 deeper forms. With electrons kept at the defect, 39 levels moved by 0.05 eV (root mean square; 4% of that gap), and 81 formation energies by 0.06, but 20 others, in which more than five atoms move over 0.5 Å, by 0.18 (15%). At the same structures, 16 r²SCAN levels differed in VASP by 0.04 eV, and 40 formation energies by 0.07 (root mean squares; 3 and 5% of the gap). From each method's conduction edge, 29 levels lay on average 0.57 eV higher in r²SCAN than in the RPA with G₀W₀'s edge, and 0.40 higher in HSE06 (19 and 14% of G₀W₀'s gap). DD-PBE0's and HISS's differed from the RPA's by 2 and 5% of it (root mean squares), though their gaps are 17% wider. Those tests were made before the hydroxyl was searched at −1. With about twice the starts its energy stayed within 0.05 eV at 17 of 24 sites, fell at six, by up to 0.3 eV (about 25% of r²SCAN's gap), and rose at one, by 0.4. A site then also starts from the whole cell's other minima, which lowered about one in eight, by a median of 0.3 eV and up to 1.2. Others may be missed by as much. In cells eight times as large, 20 forms with two electrons trapped beside one H were relaxed again too. Five of the nine whose filled level lay over r²SCAN's conduction edge or within 0.3 eV of it gave them to the band, but none of 11 deeper ones. With their electrons kept, their levels moved by 0.05 eV (root mean square; 3% of r²SCAN's gap). With the hydroxyl, 13 r²SCAN levels differed in VASP by 0.02 eV (2% of the gap), and 11 lay on average 0.57 eV over the RPA's, HSE06's 0.36 over, DD-PBE0's 0.04 under and HISS's 0.06 over (19, 12, 1 and 2% of G₀W₀'s gap). The correction for images puts its whole charge at the H, which by a model of two point charges lowers its level by about 0.02 eV.", "hops": "At 34 sites r²SCAN's search was repeated with twice the effort and another seed. Of their 50 lowest barriers, 37 stayed within 0.05 eV. The rest moved by a median of 24%, and three several-fold, mostly as the defect began in another form. At the full cutoff and with opposite finite differences, 12 hops' r²SCAN prefactors moved by 0.08 of a decade (root mean square; 20%), but the harmonic approximation itself wasn't tested. Converged again in cells eight times as large, in r²SCAN at the lower cutoff, 61 barriers moved by 0.10 eV (root mean square; 12% of their mean), and most where the defect rearranges the film widely. Nine more had saddles whose filled level lay over r²SCAN's conduction edge or within 0.3 eV of it, and at least four of those ionised. Even with their electrons kept at the defect, the nine fell by 25% on average (17% in HSE06 at those structures), and two by over 75%. At the same structures, 31 r²SCAN barriers differed in VASP by 0.05 eV (root mean square; 6%). Against the RPA at the same structures, 36 barriers of defects with H were on average 12% lower in r²SCAN, and 7 to 8% in HSE06 and DD-PBE0, while HISS's scattered by 12%. For 24 of bare vacancies, the root mean square difference was 5% in HSE06 and DD-PBE0, 10% in r²SCAN and 14% in HISS. "}, "lab_check": {"levels": "We found no measured thermodynamic level or formation energy of this defect in an amorphous film, so those and their trends with composition are unchecked. r²SCAN and HSE06 make H a shallow donor in crystalline ZnO, In₂O₃ and β-Ga₂O₃, as H or muonium is observed to be, while DD-PBE0 and HISS put its (+1/−1) level 0.3 eV under β-Ga₂O₃'s conduction edge. In dense amorphous InGaZnO₄ each method makes the lowest H⁺ stabler than the lowest H⁻ up to the conduction edge, in all eight cells, and in HSE06 no neutral atom was stable at any of 58 sites, as measured carriers and muons imply. A hydroxyl beside two trapped electrons, which was searched after that check, is stabler than the cell's lowest H⁺ at the edge in one of them in DD-PBE0 and HISS, and in none in r²SCAN or HSE06. With no bar set, H⁻'s filled level there (at the 50 or so sites where it stood out from the valence band) was on average 27% shallower in HSE06 than a measured state that grows with H but may be OH's, and 3 to 6% deeper in HISS and DD-PBE0. Five of hydrogen's harmonic wavenumbers in crystalline ZnO and In₂O₃ were 5.3% from measured ones in r²SCAN (root mean square, with the stretches' anharmonicity taken out), which just misses our bar of 5%. HSE06's gap of amorphous InGaZnO₄ is 21% under measured ones, and DD-PBE0's and HISS's are 8 to 9% over.", "hops": "We found no measurement of single hops in a film, or of H⁻'s, so only H⁺'s long-range diffusion was tested. For H⁺ in crystalline In₂O₃, HSE06's diffusivity at 450 °C was 6 times the measured one, within our bar of 30 times, but its activation energy was 44% (0.21 eV) too high, which misses our bar of 25%. In amorphous InGaZnO₄, HSE06's diffusivity (a geometric mean of eight cells) was off from four measured ones by a factor of 12 (from the logarithms' root mean square), within the bar of 30, being about 12 times too low at 100 °C and 19 times too high at 400. Its activation energy was 54% (0.44 eV) over the slope through those four, which misses the bar of 25%, and the other methods' were 46 to 68% over. The search was widened after the first comparison, in which HSE06 had a factor of 14 and 61%. The four are from one study, by way of a later paper's figure, of films rich in H whose ratio we took to be 1:1:1, and don't lie on one line: deuterium's slope up to 200 °C is 0.89 eV, and H's from 300 °C is 1.29. In crystalline ZnO, where we set no bar as measured slopes disagree, HSE06's diffusivity at 300 °C was about 85 times two measured ones, which traps may lower. Models of films' anneals and transistors' drift that were built on like calculations have missed their tests against measurements."}, "density_g/cm³": 5.84, "sites": "64 in 8 cells, each chosen at random, apart from its cell's others", "of_which_are_in_a_lower_form_of_their_cell,_to_which_the_defect_led,_and_needn't_be_typical": 2, "mean_gap_eV": {"r²SCAN": 1.37, "HSE06": 2.49, "DD-PBE0": 3.43, "HISS": 3.39, "HSE06, relaxed": 2.54}, "sites_that_trap_no_further_electrons_in_r²SCAN,_which_alone_searched_them": 0, "other_sites_by_their_stable_charge_at_the_conduction_edge,_before_any_hop": {"r²SCAN": {"+1": 64}, "HSE06": {"+1": 64}, "DD-PBE0": {"+1": 57, "−1": 7}, "HISS": {"+1": 60, "−1": 4}, "HSE06, relaxed": {"+1": 62}}, "sites_whose_lowest_way_out_found_in_r²SCAN_is_to_ionise,_by_charge": {"−1": 12}, "the level (+1/−1) from the conduction edge, in eV": {"sites": 62, "mean": {"r²SCAN": 0.87, "HSE06": 0.68, "DD-PBE0": 0.29, "HISS": 0.39, "HSE06, relaxed": 0.64}, "standard_deviation": {"r²SCAN": 0.2, "HSE06": 0.22, "DD-PBE0": 0.23, "HISS": 0.25, "HSE06, relaxed": 0.22}, "least": {"r²SCAN": 0.38, "HSE06": 0.13, "DD-PBE0": -0.28, "HISS": -0.21, "HSE06, relaxed": 0.09}, "most": {"r²SCAN": 1.26, "HSE06": 1.16, "DD-PBE0": 0.78, "HISS": 0.94, "HSE06, relaxed": 1.12}, "note": "At 23 of those 62 sites it rests on a form that is shallow in r²SCAN, with a filled level over the conduction edge or within 0.3 eV of it, and half or more of such forms ionised in a larger cell."}, "the level (+1/−1) from the conduction edge once each charge has made the most downhill of its lowest few hops, if any, in eV": {"sites": 62, "mean": {"r²SCAN": 0.88, "HSE06": 0.7, "DD-PBE0": 0.31, "HISS": 0.4, "HSE06, relaxed": 0.66}, "standard_deviation": {"r²SCAN": 0.2, "HSE06": 0.22, "DD-PBE0": 0.23, "HISS": 0.25, "HSE06, relaxed": 0.22}, "least": {"r²SCAN": 0.44, "HSE06": 0.23, "DD-PBE0": -0.17, "HISS": -0.15, "HSE06, relaxed": 0.19}, "most": {"r²SCAN": 1.26, "HSE06": 1.16, "DD-PBE0": 0.78, "HISS": 0.89, "HSE06, relaxed": 1.12}, "note": "At 23 of those 62 sites it rests on a form that is shallow in r²SCAN, with a filled level over the conduction edge or within 0.3 eV of it, and half or more of such forms ionised in a larger cell."}, "the formation energy at charge +1, in eV": {"sites": 60, "mean": {"r²SCAN": -0.93, "HSE06": -0.75, "DD-PBE0": -0.36, "HISS": -0.43, "HSE06, relaxed": -0.71}, "standard_deviation": {"r²SCAN": 0.21, "HSE06": 0.23, "DD-PBE0": 0.24, "HISS": 0.27, "HSE06, relaxed": 0.23}, "least": {"r²SCAN": -1.43, "HSE06": -1.4, "DD-PBE0": -1.02, "HISS": -1.18, "HSE06, relaxed": -1.36}, "most": {"r²SCAN": -0.57, "HSE06": -0.38, "DD-PBE0": 0.02, "HISS": 0.06, "HSE06, relaxed": -0.37}, "HSE06's_mean_by_the_metals": {"Ga2": "-0.56 at 3 sites", "GaZn": "-0.71 at 3 sites", "GaZn2": "-0.81 at 7 sites", "In2": "-0.89 at 4 sites", "In2Ga": "-0.60 at 7 sites", "In2Zn": "-0.63 at 3 sites", "In3": "-0.69 at 3 sites", "InGa": "-0.90 at 8 sites", "InGaZn": "-0.88 at 5 sites", "InZn": "-0.80 at 6 sites", "InZn2": "-0.66 at 9 sites"}}, "the formation energy at charge −1, in eV": {"sites": 61, "mean": {"r²SCAN": 0.82, "HSE06": 0.62, "DD-PBE0": 0.23, "HISS": 0.36, "HSE06, relaxed": 0.58}, "standard_deviation": {"r²SCAN": 0.35, "HSE06": 0.38, "DD-PBE0": 0.39, "HISS": 0.43, "HSE06, relaxed": 0.37}, "least": {"r²SCAN": -0.1, "HSE06": -0.35, "DD-PBE0": -0.75, "HISS": -0.68, "HSE06, relaxed": -0.36}, "most": {"r²SCAN": 1.57, "HSE06": 1.48, "DD-PBE0": 1.08, "HISS": 1.22, "HSE06, relaxed": 1.44}, "note": "At 23 of those 61 sites it rests on a form that is shallow in r²SCAN, with a filled level over the conduction edge or within 0.3 eV of it, and half or more of such forms ionised in a larger cell."}, "the highest filled Kohn–Sham level with over 8% on H, where that is near or over the valence edge, at charge −1, from the conduction edge, in eV": {"sites": 50, "mean": {"HSE06": -2.05, "DD-PBE0": -2.98, "HISS": -2.87, "HSE06, relaxed": -2.1}, "standard_deviation": {"HSE06": 0.23, "DD-PBE0": 0.24, "HISS": 0.26, "HSE06, relaxed": 0.23}, "least": {"HSE06": -2.5, "DD-PBE0": -3.44, "HISS": -3.38, "HSE06, relaxed": -2.54}, "most": {"HSE06": -1.57, "DD-PBE0": -2.49, "HISS": -2.35, "HSE06, relaxed": -1.63}, "HSE06's_mean_by_the_metals": {"Ga": "-2.11 at 3 sites", "GaZn": "-2.07 at 9 sites", "In2": "-2.17 at 9 sites", "InGa": "-2.17 at 4 sites", "InZn": "-2.07 at 11 sites", "Zn2": "-1.93 at 9 sites"}, "note": "It leaves out any site whose level is buried in the valence band in one of these methods, and so may be too shallow."}, "the trapped electrons' Kohn–Sham level, where it's the highest filled one, at charge −1, from the conduction edge, in eV": {"sites": 59, "mean": {"r²SCAN": -0.37, "HSE06": -0.94, "DD-PBE0": -1.77, "HISS": -1.42, "HSE06, relaxed": -1.06}, "standard_deviation": {"r²SCAN": 0.38, "HSE06": 0.5, "DD-PBE0": 0.54, "HISS": 0.62, "HSE06, relaxed": 0.41}, "least": {"r²SCAN": -0.99, "HSE06": -1.74, "DD-PBE0": -2.62, "HISS": -2.38, "HSE06, relaxed": -1.78}, "most": {"r²SCAN": 0.39, "HSE06": 0.13, "DD-PBE0": -0.56, "HISS": -0.02, "HSE06, relaxed": -0.24}, "note": "It leaves out any site whose level is buried in the valence band in one of these methods, and so may be too shallow. At 25 of those 59 sites it rests on a form that is shallow in r²SCAN, with a filled level over the conduction edge or within 0.3 eV of it, and half or more of such forms ionised in a larger cell."}, "the level (+1/−1) from the conduction edge with H⁻ alone at −1, in eV": {"sites": 61, "mean": {"r²SCAN": 1.07, "HSE06": 0.92, "DD-PBE0": 0.52, "HISS": 0.58, "HSE06, relaxed": 0.88}, "standard_deviation": {"r²SCAN": 0.18, "HSE06": 0.19, "DD-PBE0": 0.19, "HISS": 0.22, "HSE06, relaxed": 0.19}, "least": {"r²SCAN": 0.65, "HSE06": 0.45, "DD-PBE0": 0.04, "HISS": 0.04, "HSE06, relaxed": 0.41}, "most": {"r²SCAN": 1.47, "HSE06": 1.32, "DD-PBE0": 0.93, "HISS": 1.02, "HSE06, relaxed": 1.29}}, "the formation energy at charge −1 with H⁻ alone, in eV": {"sites": 60, "mean": {"r²SCAN": 1.22, "HSE06": 1.08, "DD-PBE0": 0.67, "HISS": 0.73, "HSE06, relaxed": 1.05}, "standard_deviation": {"r²SCAN": 0.29, "HSE06": 0.31, "DD-PBE0": 0.32, "HISS": 0.37, "HSE06, relaxed": 0.31}, "least": {"r²SCAN": 0.58, "HSE06": 0.31, "DD-PBE0": -0.15, "HISS": -0.34, "HSE06, relaxed": 0.28}, "most": {"r²SCAN": 1.89, "HSE06": 1.76, "DD-PBE0": 1.37, "HISS": 1.52, "HSE06, relaxed": 1.73}, "HSE06's_mean_by_the_metals": {"Ga": "1.08 at 3 sites", "GaZn": "1.00 at 13 sites", "In2": "1.02 at 10 sites", "InGa": "1.23 at 6 sites", "InZn": "1.00 at 13 sites", "Zn2": "1.15 at 9 sites"}}, "the energy at charge −1 of the hydroxyl beside trapped electrons, over H⁻'s, in eV": {"sites": 57, "mean": {"r²SCAN": -0.36, "HSE06": -0.43, "DD-PBE0": -0.4, "HISS": -0.29, "HSE06, relaxed": -0.44}, "standard_deviation": {"r²SCAN": 0.43, "HSE06": 0.46, "DD-PBE0": 0.47, "HISS": 0.56, "HSE06, relaxed": 0.46}, "least": {"r²SCAN": -1.3, "HSE06": -1.41, "DD-PBE0": -1.43, "HISS": -1.66, "HSE06, relaxed": -1.42}, "most": {"r²SCAN": 1.07, "HSE06": 1.04, "DD-PBE0": 1.06, "HISS": 1.19, "HSE06, relaxed": 1.01}, "note": "At 23 of those 57 sites it rests on a form that is shallow in r²SCAN, with a filled level over the conduction edge or within 0.3 eV of it, and half or more of such forms ionised in a larger cell."}, "the barrier of the lowest hop found at charge +1 (the proton moves to another O), in eV": {"sites": 54, "mean": {"r²SCAN": 0.62, "HSE06": 0.65, "DD-PBE0": 0.67, "HISS": 0.73, "HSE06, relaxed": 0.65}, "standard_deviation": {"r²SCAN": 0.21, "HSE06": 0.22, "DD-PBE0": 0.22, "HISS": 0.23, "HSE06, relaxed": 0.22}, "least": {"r²SCAN": 0.25, "HSE06": 0.26, "DD-PBE0": 0.27, "HISS": 0.3, "HSE06, relaxed": 0.26}, "most": {"r²SCAN": 1.2, "HSE06": 1.33, "DD-PBE0": 1.37, "HISS": 1.47, "HSE06, relaxed": 1.32}, "HSE06's_mean_by_the_metals": {"GaZn2": "0.79 at 7 sites", "In2": "0.78 at 3 sites", "In2Ga": "0.61 at 6 sites", "In2Zn": "0.63 at 3 sites", "In3": "0.64 at 3 sites", "InGa": "0.56 at 8 sites", "InGaZn": "0.63 at 5 sites", "InZn": "0.80 at 4 sites", "InZn2": "0.69 at 9 sites"}}, "log10 of the rate per second of the lowest hop found at charge +1 (the proton moves to another O), at 100 °C": {"sites": 54, "mean": {"r²SCAN": 5.5, "HSE06": 5.0, "DD-PBE0": 4.9, "HISS": 4.1, "HSE06, relaxed": 5.1}, "standard_deviation": {"r²SCAN": 3.2, "HSE06": 3.3, "DD-PBE0": 3.2, "HISS": 3.3, "HSE06, relaxed": 3.3}}, "log10 of the rate per second of the lowest hop found at charge +1 (the proton moves to another O), at 250 °C": {"sites": 54, "mean": {"r²SCAN": 7.6, "HSE06": 7.3, "DD-PBE0": 7.2, "HISS": 6.6, "HSE06, relaxed": 7.3}, "standard_deviation": {"r²SCAN": 2.3, "HSE06": 2.3, "DD-PBE0": 2.3, "HISS": 2.3, "HSE06, relaxed": 2.3}}, "log10 of the rate per second of the lowest hop found at charge +1 (the proton moves to another O), at 400 °C": {"sites": 54, "mean": {"r²SCAN": 8.8, "HSE06": 8.6, "DD-PBE0": 8.5, "HISS": 8.0, "HSE06, relaxed": 8.6}, "standard_deviation": {"r²SCAN": 1.8, "HSE06": 1.8, "DD-PBE0": 1.8, "HISS": 1.8, "HSE06, relaxed": 1.8}, "note": "At 1 of the 64 sites the hop is too fast for the theory in some method, and the mean takes its formula's rate all the same, up to kT/h."}, "the barrier of the lowest hop found at charge −1 (from H on metal to a hydroxyl), in eV": {"sites": 21, "mean": {"HSE06": 1.22, "DD-PBE0": 1.26, "HISS": 1.39, "HSE06, relaxed": 1.22}, "standard_deviation": {"HSE06": 0.42, "DD-PBE0": 0.43, "HISS": 0.51, "HSE06, relaxed": 0.41}, "least": {"HSE06": 0.35, "DD-PBE0": 0.34, "HISS": 0.32, "HSE06, relaxed": 0.33}, "most": {"HSE06": 2.16, "DD-PBE0": 2.21, "HISS": 2.46, "HSE06, relaxed": 2.15}, "HSE06's_mean_by_the_metals": {"GaZn": "1.46 at 4 sites", "In2": "0.98 at 6 sites", "InGa": "1.18 at 4 sites", "InZn": "1.38 at 4 sites"}, "note": "In r²SCAN the defect would probably ionise first at 3 of them, and the hop is shallow at 12 of them, where a larger cell would probably lower its barrier."}, "log10 of the rate per second of the lowest hop found at charge −1 (from H on metal to a hydroxyl), at 100 °C": {"sites": 20, "mean": {"HSE06": -2.1, "DD-PBE0": -2.5, "HISS": -4.3, "HSE06, relaxed": -2.0}, "standard_deviation": {"HSE06": 5.2, "DD-PBE0": 5.4, "HISS": 6.3, "HSE06, relaxed": 5.1}}, "log10 of the rate per second of the lowest hop found at charge −1 (from H on metal to a hydroxyl), at 250 °C": {"sites": 20, "mean": {"HSE06": 2.3, "DD-PBE0": 2.0, "HISS": 0.7, "HSE06, relaxed": 2.4}, "standard_deviation": {"HSE06": 3.7, "DD-PBE0": 3.8, "HISS": 4.5, "HSE06, relaxed": 3.7}}, "log10 of the rate per second of the lowest hop found at charge −1 (from H on metal to a hydroxyl), at 400 °C": {"sites": 20, "mean": {"HSE06": 4.8, "DD-PBE0": 4.6, "HISS": 3.6, "HSE06, relaxed": 4.9}, "standard_deviation": {"HSE06": 2.8, "DD-PBE0": 2.9, "HISS": 3.4, "HSE06, relaxed": 2.8}}, "the barrier of the lowest hop found at charge −1 (H moves among the metals), in eV": {"sites": 51, "mean": {"r²SCAN": 0.78, "HSE06": 0.8, "DD-PBE0": 0.81, "HISS": 0.86, "HSE06, relaxed": 0.8}, "standard_deviation": {"r²SCAN": 0.32, "HSE06": 0.32, "DD-PBE0": 0.33, "HISS": 0.38, "HSE06, relaxed": 0.32}, "least": {"r²SCAN": 0.25, "HSE06": 0.22, "DD-PBE0": 0.21, "HISS": 0.17, "HSE06, relaxed": 0.23}, "most": {"r²SCAN": 1.47, "HSE06": 1.57, "DD-PBE0": 1.61, "HISS": 2.05, "HSE06, relaxed": 1.58}, "HSE06's_mean_by_the_metals": {"Ga": "0.69 at 3 sites", "GaZn": "0.80 at 12 sites", "In2": "0.84 at 8 sites", "InGa": "0.82 at 6 sites", "InZn": "0.94 at 10 sites", "Zn2": "0.62 at 7 sites"}, "note": "In r²SCAN the defect would probably ionise first at 7 of them."}, "log10 of the rate per second of the lowest hop found at charge −1 (H moves among the metals), at 100 °C": {"sites": 51, "mean": {"r²SCAN": 2.8, "HSE06": 2.5, "DD-PBE0": 2.4, "HISS": 1.6, "HSE06, relaxed": 2.5}, "standard_deviation": {"r²SCAN": 4.3, "HSE06": 4.2, "DD-PBE0": 4.3, "HISS": 4.8, "HSE06, relaxed": 4.2}}, "log10 of the rate per second of the lowest hop found at charge −1 (H moves among the metals), at 250 °C": {"sites": 51, "mean": {"r²SCAN": 5.7, "HSE06": 5.6, "DD-PBE0": 5.5, "HISS": 4.9, "HSE06, relaxed": 5.5}, "standard_deviation": {"r²SCAN": 3.0, "HSE06": 3.0, "DD-PBE0": 3.0, "HISS": 3.4, "HSE06, relaxed": 3.0}}, "log10 of the rate per second of the lowest hop found at charge −1 (H moves among the metals), at 400 °C": {"sites": 51, "mean": {"r²SCAN": 7.4, "HSE06": 7.2, "DD-PBE0": 7.2, "HISS": 6.7, "HSE06, relaxed": 7.2}, "standard_deviation": {"r²SCAN": 2.4, "HSE06": 2.3, "DD-PBE0": 2.3, "HISS": 2.6, "HSE06, relaxed": 2.3}}}